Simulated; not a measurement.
{"formula": "GeHF5", "space_group": "Cc", "property": "effective masses", "method": {"name": "r²SCAN+rVV10 without spin–orbit coupling or phonons, as the bare bands' conductivity masses, averaged over each edge's carriers at 300 K", "program": "The DFT code and BoltzTraP2 26.3.1"}, "notes": ["A carrier's mass is the harmonic mean over directions.", "The distance to the next band is the least at one k-point, among the states within 0.1 eV of the edge.", "Values are capped at 50 mₑ. A heavier mass is only rough, and the interpolation's noise can make it far too light.", "Coordinates of k are in the reciprocal axes of the conventional cell.", "The remaining notes are on the crystal's structure and ground state.", "In a crystal of molecules, the gap in r²SCAN+rVV10 was typically 35 to 45% narrower than by G₀W₀ in our tests."], "caution": "Some of these results are doubtful; see the notes after them.", "structure": {"cell": {"a": 7.904, "b": 12.542, "c": 4.282, "beta": 118.68}, "sites": [["Ge", "4a", 0, 0.1501, 0], ["H", "4a", 0.0001, 0.4889, 0.3051], ["F", "4a", 0.0024, 0.4511, 0.5036], ["F", "4a", 0.1314, 0.2315, 0.8852], ["F", "4a", 0.152, 0.0754, 0.3527], ["F", "4a", 0.3583, 0.4279, 0.1483], ["F", "4a", 0.3591, 0.2761, 0.6133]], "relaxed_in": "r²SCAN+rVV10", "starting_structure": "a calculated one from the Alexandria database"}, "values": {"electron_mass_mₑ": 0.81, "electron_masses_by_direction_mₑ": {"at 15° from [10−1]": 0.75, "along b": 0.8, "at 21° from [101]": 0.88}, "electron_density_of_states_mass_mₑ": 0.8, "effective_density_of_conduction_states_at_300_K_per_cm3": 1.8e+19, "conduction_bottom_at": "Γ", "distance_to_the_next_conduction_band_eV": 1.79, "hole_mass_mₑ": 16, "hole_masses_by_direction_mₑ": {"at 5° from c": 5.8, "at 5° from the normal to the bc plane": "over 50", "along b": "over 50"}, "hole_density_of_states_mass_mₑ": 16, "effective_density_of_valence_states_at_300_K_per_cm3": 1.6e+21, "valence_top_at": "zone-boundary point k = (0, 1, 0)", "distance_to_the_next_valence_band_eV": 0.22}, "ground_state": {"method": "r²SCAN+rVV10", "program": "dft", "energy_above_hull_meV_per_atom": 41, "magnetic_order": "none"}, "notes_on_the_results": {"notes": ["The valence band comes within 0.02 eV of its top at Γ too.", "Holes, whose edge lies at the zone-boundary point k = (0, 1, 0): 5.84 mₑ at 5° from c, 77 at 5° from the normal to the bc plane and 2000 along b, with a harmonic mean of 16.2. Their band comes within 0.02 eV of that edge at Γ, where the gap counts as direct. Their density-of-states mass, with all bands and valleys, is 16.1 mₑ. At the edge's own wavevector, the next band lies 0.39 eV lower. Among the states within 0.1 eV of the edge, that vertical distance falls to about 0.22 eV."], "on_the_method": {"known_error": "We have no test on crystals of molecules or on bands as narrow as its holes', whose masses depend strongly on the functional, and whose real carriers often hop as small polarons."}}, "run_times": {"this_property": ["r²SCAN+rVV10 single point with band energies, 5 runs (14 atoms, 54 k-points): from 11 s (bands at 93 k-points) to 28 s (bands at 320 k-points) on 16 vCPUs (Intel Xeon), summing to 92 s.", "BoltzTraP2, band interpolation and Boltzmann transport (14 atoms, 5 bands, 448 irreducible k-points): 9 s on 4 vCPUs (AMD EPYC).", "Together these used 25 vCPU-minutes."]}}